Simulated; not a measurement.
{"material": "amorphous Nb₁O₁.₈₂N₀.₄₅ on monolayer MoSe₂", "family": "amorphous insulators on monolayer channels", "design": {"channel": "MoSe2", "host": "Nb", "guest": null, "share": 0.1, "nitrogen": 0.2}, "what": "one periodic stack of amorphous Nb₁O₁.₈₂N₀.₄₅ and monolayer MoSe₂, with two interfaces", "formula": "Mo12Nb37H8N17O71Se24", "method": "A stack is periodic, with one perfect trigonal prismatic sheet of 12 formula units between the two faces of a film of the insulator. The film was melted and quenched alone by the learned potential PET-MAD, with every mass set to 25 u, and four hydrogens on each face, which extra anions balance (two H₂O in an oxide). Restraints kept it within 21 Å, the anions apart, and each hydrogen on an anion near its face. That potential, with D3's dispersion, laid the sheet on the film and set the stack's height. Then r²SCAN+rVV10 relaxed its atoms for up to about eight steps at Γ, and r²SCAN at one other k-point lined up the sheet and the film's middle by the potentials at their atoms. The insulator's edges are medians over 6 cells of the glass alone, which PET-MAD quenched and r²SCAN relaxed. They are from PBE0 with 1/ε∞ of exact exchange, in one snapshot of PET-MAD's zero-point and 300 K vibrations. The sheet is cut from the 2H crystal, as r²SCAN+rVV10 relaxes that. Its edges are the free sheet's in HSE06, each moved as spin–orbit coupling moves r²SCAN's. The code is our DFT code, but for the crystal, the spin–orbit shifts and the glass's ε∞, which are VASP's.", "check_against_measurements": {"summary": "This method failed its check, against 20 barriers for holes by photoemission on MoS₂ and WS₂ of one or more layers. A change of insulator was 1.31 eV off (root mean square), where 0.5 was allowed and predicting no change gives 1.28. The values were 1.0 eV off, and the worst, one each of TiO₂ and ZnO, 2.5 eV. Three changes of channel on silica were 0.95 eV off, against 0.57. Six conduction edges by internal photoemission were from 0.4 eV too low to 1.4 eV too high. These figures are from before hydrogen was tethered to the anions in the melt. The channel's gap, which the barrier for electrons subtracts, is unchecked, as are the density, the permittivity and the bonds.", "properties": {}}, "caveats": ["The barriers rest on the dipoles of the film's faces, which the potential and the assumed amount of hydrogen set, and the standard errors leave that out. The potential feels no long-range field, and nothing keeps a film unpolarised. So a stack's barriers are for the film's middle, between faces whose own can differ by 2 eV. An insulator that is grown on a sheet may meet it quite differently, and its screening of the sheet's gap isn't included.", "A stack has a gap if r²SCAN gives it over 0.3 eV at its one k-point. The others are averaged in, and the mean is unsound if they are the majority.", "By our own rule, a cell is partly crystallised if its cations' strongest Bragg peak is over half a perfect crystal's. Glassy ones have 0.15 to 0.4 of it, and some lie between.", "The hybrid's gaps of these glasses can miss those of real films by about 2 eV either way. Silica's is 9.9 eV against a measured 8.9 (Afanas'ev and Stesmans, 2000).", "The quick quench leaves defects in some films, such as molecules of water, or silicon with under four anions."], "this_stack": {"electron_barrier_ev": 0.36, "hole_barrier_ev": 1.584, "r2scan_gap_at_one_k_point_ev": 1.868}, "mean_of_all_stacks": {"electron_barrier_ev": -0.264, "hole_barrier_ev": 2.208, "percent_with_a_gap": 93.75}, "partly_crystallised": false, "strongest_bragg_peak_of_the_cations": 0.218, "closest_pair_across_without_hydrogen": {"atoms": "Se–O", "angstrom": 3.14}, "hydrogens_on_no_anion": 0, "oxygens_with_two_or_more_hydrogens": 1, "quench_ps": 14.1, "structure_from_learned_potential": {"lattice_angstrom": [[11.46, 0.0, 0.0], [-5.73, 9.924, 0.0], [0.0, 0.0, 26.509]], "sites_fractional": [["Mo", 0.1833, 0.6727, 0.0625], ["Se", 0.8513, 0.3411, 0.9997], ["Se", 0.8493, 0.3381, 0.1249], ["Mo", 0.3499, 0.0062, 0.0622], ["Se", 0.017, 0.6723, 0.0], ["Se", 0.0174, 0.6734, 0.1251], ["Mo", 0.1825, 0.1721, 0.0624], ["Se", 0.85, 0.8379, 0.9991], ["Se", 0.8503, 0.8406, 0.1246], ["Mo", 0.3498, 0.5063, 0.0626], ["Se", 0.0181, 0.174, 0.9993], ["Se", 0.0159, 0.1723, 0.1244], ["Mo", 0.5162, 0.8397, 0.0617], ["Se", 0.1835, 0.5063, 0.0001], ["Se", 0.183, 0.5056, 0.1252], ["Mo", 0.5156, 0.3382, 0.0628], ["Se", 0.1826, 0.0056, 0.9997], ["Se", 0.183, 0.0059, 0.1247], ["Mo", 0.6835, 0.6741, 0.0626], ["Se", 0.3493, 0.3388, 0.0006], ["Se", 0.3491, 0.3391, 0.1249], ["Mo", 0.8518, 0.0062, 0.0611], ["Se", 0.5163, 0.6729, 0.0001], ["Se", 0.5166, 0.6741, 0.1247], ["Mo", 0.6834, 0.1744, 0.0615], ["Se", 0.3489, 0.8391, 0.9996], ["Se", 0.35, 0.8399, 0.1243], ["Mo", 0.8518, 0.5061, 0.0631], ["Se", 0.5155, 0.1732, 0.9995], ["Se", 0.5167, 0.1721, 0.1247], ["Mo", 0.0164, 0.8391, 0.0623], ["Se", 0.6852, 0.506, 0.0017], ["Se", 0.683, 0.5065, 0.125], ["Mo", 0.0164, 0.3392, 0.0624], ["Se", 0.6833, 0.0066, 0.9991], ["Se", 0.6866, 0.0084, 0.1218], ["O", 0.2381, 0.8834, 0.5318], ["Nb", 0.482, 0.4524, 0.588], ["Nb", 0.4515, 0.4788, 0.8419], ["Nb", 0.1799, 0.4729, 0.5705], ["O", 0.2306, 0.5363, 0.4972], ["N", 0.9926, 0.9318, 0.3531], ["O", 0.5334, 0.5088, 0.9058], ["N", 0.9502, 0.7468, 0.2656], ["Nb", 0.9102, 0.7266, 0.6909], ["Nb", 0.5761, 0.2147, 0.593], ["Nb", 0.7381, 0.5165, 0.7738], ["O", 0.4417, 0.251, 0.3137], ["O", 0.3858, 0.5959, 0.8378], ["Nb", 0.84, 0.1496, 0.5533], ["O", 0.2094, 0.1883, 0.3715], ["O", 0.2652, 0.875, 0.3272], ["O", 0.5092, 0.9076, 0.3371], ["Nb", 0.7598, 0.553, 0.5185], ["Nb", 0.0733, 0.7249, 0.8281], ["N", 0.5525, 0.0569, 0.4133], ["N", 0.6354, 0.1884, 0.3065], ["O", 0.7396, 0.3046, 0.3924], ["O", 0.0101, 0.3267, 0.5628], ["Nb", 0.2658, 0.5021, 0.2999], ["O", 0.3129, 0.7542, 0.423], ["N", 0.5889, 0.5241, 0.7959], ["O", 0.287, 0.0079, 0.4112], ["O", 0.669, 0.7545, 0.253], ["O", 0.8452, 0.8013, 0.6423], ["O", 0.405, 0.2462, 0.5774], ["O", 0.8452, 0.4657, 0.3235], ["O", 0.7952, 0.7698, 0.5386], ["O", 0.7518, 0.4126, 0.4837], ["O", 0.3342, 0.4956, 0.744], ["O", 0.3119, 0.4215, 0.5618], ["Nb", 0.0312, 0.0379, 0.6425], ["O", 0.1976, 0.0346, 0.2681], ["Nb", 0.2783, 0.5771, 0.4319], ["O", 0.0839, 0.4955, 0.4091], ["O", 0.6567, 0.8979, 0.6514], ["O", 0.0483, 0.1481, 0.2866], ["O", 0.8344, 0.7535, 0.7529], ["O", 0.7432, 0.6302, 0.4491], ["O", 0.2126, 0.4781, 0.6428], ["Nb", 0.2683, 0.2126, 0.3035], ["O", 0.4748, 0.6329, 0.4321], ["O", 0.4235, 0.0458, 0.6016], ["O", 0.534, 0.9948, 0.7289], ["O", 0.9604, 0.1004, 0.5015], ["Nb", 0.8916, 0.7776, 0.4061], ["N", 0.053, 0.7338, 0.7476], ["O", 0.5845, 0.256, 0.6659], ["Nb", 0.8508, 0.9246, 0.4897], ["O", 0.2487, 0.8912, 0.8078], ["O", 0.4855, 0.2513, 0.4389], ["O", 0.7147, 0.9403, 0.5391], ["O", 0.6596, 0.4375, 0.5784], ["N", 0.9475, 0.6508, 0.5381], ["Nb", 0.7072, 0.8143, 0.5954], ["O", 0.7608, 0.1851, 0.7137], ["N", 0.1188, 0.9563, 0.5992], ["N", 0.4407, 0.4226, 0.658], ["O", 0.2893, 0.4915, 0.3673], ["O", 0.7772, 0.1814, 0.4888], ["O", 0.6734, 0.328, 0.7748], ["O", 0.0535, 0.9426, 0.7057], ["Nb", 0.0984, 0.7522, 0.5742], ["O", 0.5534, 0.4955, 0.5077], ["Nb", 0.3053, 0.1837, 0.4353], ["O", 0.4011, 0.1333, 0.749], ["N", 0.5625, 0.6483, 0.5937], ["O", 0.0799, 0.4618, 0.3041], ["O", 0.4064, 0.6745, 0.2821], ["Nb", 0.5904, 0.1841, 0.7266], ["Nb", 0.9533, 0.4054, 0.3592], ["N", 0.2936, 0.3716, 0.2712], ["Nb", 0.2796, 0.0541, 0.5614], ["O", 0.3418, 0.3703, 0.4426], ["O", 0.9054, 0.0492, 0.6013], ["N", 0.1034, 0.0118, 0.7972], ["Nb", 0.649, 0.3578, 0.3318], ["N", 0.0029, 0.7165, 0.3757], ["O", 0.317, 0.7284, 0.7484], ["Nb", 0.5288, 0.5042, 0.4379], ["O", 0.125, 0.378, 0.8128], ["Nb", 0.6448, 0.2134, 0.461], ["N", 0.5518, 0.9502, 0.232], ["Nb", 0.9143, 0.9524, 0.7649], ["O", 0.177, 0.6383, 0.5799], ["Nb", 0.1391, 0.228, 0.8013], ["Nb", 0.3736, 0.9188, 0.3876], ["N", 0.7544, 0.9848, 0.315], ["Nb", 0.1607, 0.6953, 0.7062], ["Nb", 0.5793, 0.848, 0.2829], ["Nb", 0.6976, 0.9961, 0.7116], ["O", 0.1565, 0.6247, 0.8404], ["O", 0.236, 0.1161, 0.4982], ["O", 0.0375, 0.6949, 0.6486], ["Nb", 0.2342, 0.9749, 0.7507], ["O", 0.7828, 0.545, 0.7016], ["O", 0.2677, 0.893, 0.6943], ["O", 0.0393, 0.7989, 0.8802], ["O", 0.1888, 0.2355, 0.7359], ["O", 0.5443, 0.1678, 0.5195], ["O", 0.95, 0.1112, 0.8042], ["O", 0.7958, 0.9036, 0.4231], ["O", 0.8479, 0.858, 0.8451], ["O", 0.8748, 0.582, 0.821], ["O", 0.9022, 0.0356, 0.7023], ["O", 0.6592, 0.4836, 0.2763], ["O", 0.0993, 0.5196, 0.7354], ["O", 0.3082, 0.2966, 0.8404], ["Nb", 0.6852, 0.107, 0.3539], ["N", 0.8997, 0.2173, 0.364], ["Nb", 0.0806, 0.8417, 0.3235], ["Nb", 0.9355, 0.0705, 0.3383], ["O", 0.7214, 0.91, 0.7669], ["O", 0.5887, 0.4456, 0.3793], ["Nb", 0.7561, 0.6689, 0.2836], ["O", 0.162, 0.2113, 0.6426], ["O", 0.7409, 0.7002, 0.3486], ["N", 0.7273, 0.1847, 0.5923], ["O", 0.9805, 0.871, 0.4645], ["Nb", 0.2804, 0.3881, 0.6846], ["Nb", 0.2427, 0.5688, 0.7861], ["H", 0.1256, 0.0194, 0.2452], ["H", 0.5736, 0.9494, 0.1949], ["H", 0.9762, 0.6987, 0.2393], ["H", 0.5345, 0.0267, 0.2409], ["H", 0.9042, 0.8253, 0.8611], ["H", 0.6113, 0.5113, 0.9209], ["H", 0.7576, 0.7826, 0.842], ["H", 0.1057, 0.9868, 0.8342]]}, "structure_after_r2scan": {"lattice_angstrom": [[11.46, 0.0, 0.0], [-5.73, 9.924, 0.0], [0.0, 0.0, 26.509]], "sites_fractional": [["Mo", 0.1996, 0.6717, 0.0656], ["Se", 0.868, 0.3402, 0.0032], ["Se", 0.8672, 0.3391, 0.1289], ["Mo", 0.3669, 0.0063, 0.0656], ["Se", 0.0335, 0.6721, 0.003], ["Se", 0.0343, 0.6729, 0.1288], ["Mo", 0.2005, 0.1728, 0.0663], ["Se", 0.8674, 0.8387, 0.0028], ["Se", 0.8679, 0.8403, 0.1286], ["Mo", 0.3675, 0.5062, 0.0663], ["Se", 0.0353, 0.1735, 0.0029], ["Se", 0.0338, 0.1724, 0.1288], ["Mo", 0.534, 0.8399, 0.0658], ["Se", 0.2008, 0.5054, 0.0031], ["Se", 0.2002, 0.5057, 0.1288], ["Mo", 0.5332, 0.3391, 0.0664], ["Se", 0.2001, 0.0062, 0.0031], ["Se", 0.2003, 0.0057, 0.1286], ["Mo", 0.7005, 0.6739, 0.0662], ["Se", 0.3664, 0.3387, 0.0038], ["Se", 0.3671, 0.3394, 0.1293], ["Mo", 0.8689, 0.0063, 0.0652], ["Se", 0.5336, 0.6735, 0.0035], ["Se", 0.5337, 0.6738, 0.129], ["Mo", 0.7009, 0.1737, 0.0657], ["Se", 0.3667, 0.8392, 0.0029], ["Se", 0.3649, 0.8383, 0.1276], ["Mo", 0.8682, 0.5063, 0.0664], ["Se", 0.5337, 0.1735, 0.0032], ["Se", 0.5337, 0.1723, 0.1287], ["Mo", 0.0338, 0.8389, 0.0658], ["Se", 0.7015, 0.5064, 0.0044], ["Se", 0.7008, 0.5069, 0.129], ["Mo", 0.0338, 0.3391, 0.066], ["Se", 0.7011, 0.0066, 0.0028], ["Se", 0.7041, 0.0078, 0.1273], ["O", 0.238, 0.8913, 0.5317], ["Nb", 0.482, 0.4566, 0.5872], ["Nb", 0.4492, 0.4743, 0.8443], ["Nb", 0.1793, 0.4742, 0.5689], ["O", 0.2241, 0.5331, 0.4955], ["N", 0.9875, 0.9238, 0.3507], ["O", 0.5291, 0.5021, 0.9087], ["N", 0.938, 0.7503, 0.2619], ["Nb", 0.9083, 0.7265, 0.6874], ["Nb", 0.5731, 0.2203, 0.5922], ["Nb", 0.7407, 0.5248, 0.7725], ["O", 0.43, 0.2467, 0.3143], ["O", 0.3827, 0.5903, 0.8381], ["Nb", 0.8381, 0.1529, 0.551], ["O", 0.2063, 0.1794, 0.3755], ["O", 0.2678, 0.9067, 0.331], ["O", 0.4981, 0.9042, 0.34], ["Nb", 0.7586, 0.5627, 0.5171], ["Nb", 0.0738, 0.7243, 0.8261], ["N", 0.5421, 0.062, 0.4138], ["N", 0.6283, 0.1889, 0.3039], ["O", 0.726, 0.3017, 0.3904], ["O", 0.01, 0.3268, 0.5614], ["Nb", 0.2526, 0.4948, 0.2962], ["O", 0.3071, 0.7463, 0.4207], ["N", 0.5922, 0.5267, 0.7997], ["O", 0.2859, 0.0107, 0.4236], ["O", 0.6531, 0.7515, 0.2556], ["O", 0.8425, 0.8023, 0.6393], ["O", 0.4056, 0.2519, 0.5763], ["O", 0.8394, 0.4695, 0.3245], ["O", 0.7924, 0.773, 0.5349], ["O", 0.7474, 0.4183, 0.4828], ["O", 0.3339, 0.4975, 0.7426], ["O", 0.3098, 0.4227, 0.5605], ["Nb", 0.0257, 0.0404, 0.6415], ["O", 0.181, 0.0316, 0.2658], ["Nb", 0.2769, 0.5704, 0.4301], ["O", 0.0768, 0.486, 0.4058], ["O", 0.655, 0.9003, 0.6482], ["O", 0.0385, 0.1439, 0.2981], ["O", 0.8333, 0.7503, 0.7509], ["O", 0.7376, 0.6316, 0.4475], ["O", 0.2109, 0.4844, 0.6419], ["Nb", 0.2547, 0.2054, 0.3049], ["O", 0.4706, 0.628, 0.4302], ["O", 0.421, 0.0534, 0.6027], ["O", 0.533, 0.9942, 0.7283], ["O", 0.961, 0.1014, 0.4982], ["Nb", 0.8921, 0.7705, 0.4021], ["N", 0.0497, 0.7281, 0.7451], ["O", 0.5897, 0.2599, 0.6649], ["Nb", 0.8486, 0.9295, 0.484], ["O", 0.2484, 0.8878, 0.8039], ["O", 0.4807, 0.272, 0.4432], ["O", 0.7148, 0.9447, 0.5349], ["O", 0.6573, 0.4428, 0.5778], ["N", 0.9453, 0.6545, 0.5379], ["Nb", 0.7071, 0.8187, 0.5919], ["O", 0.7589, 0.1827, 0.7121], ["N", 0.1162, 0.9582, 0.6002], ["N", 0.4374, 0.4219, 0.6572], ["O", 0.2853, 0.4935, 0.363], ["O", 0.7733, 0.1866, 0.4869], ["O", 0.6727, 0.3341, 0.7715], ["O", 0.049, 0.9392, 0.7037], ["Nb", 0.0996, 0.7547, 0.5731], ["O", 0.5502, 0.4977, 0.5071], ["Nb", 0.2954, 0.1876, 0.4389], ["O", 0.3982, 0.1277, 0.7445], ["N", 0.5607, 0.6523, 0.5913], ["O", 0.0645, 0.4427, 0.3023], ["O", 0.3872, 0.6712, 0.2765], ["Nb", 0.5913, 0.1862, 0.7257], ["Nb", 0.9423, 0.3986, 0.3582], ["N", 0.283, 0.3627, 0.2702], ["Nb", 0.275, 0.0592, 0.5615], ["O", 0.3265, 0.3748, 0.4427], ["O", 0.9018, 0.051, 0.5987], ["N", 0.0993, 0.0038, 0.7947], ["Nb", 0.6421, 0.3575, 0.3285], ["N", 0.0049, 0.7144, 0.3732], ["O", 0.3117, 0.7241, 0.7471], ["Nb", 0.5213, 0.4937, 0.437], ["O", 0.1265, 0.3746, 0.8112], ["Nb", 0.6413, 0.2216, 0.461], ["N", 0.5404, 0.9544, 0.2337], ["Nb", 0.9137, 0.9506, 0.7631], ["O", 0.178, 0.6415, 0.5773], ["Nb", 0.1407, 0.2251, 0.8002], ["Nb", 0.3621, 0.9207, 0.3919], ["N", 0.737, 0.9815, 0.3144], ["Nb", 0.1544, 0.6858, 0.7042], ["Nb", 0.5583, 0.8434, 0.2833], ["Nb", 0.693, 0.9927, 0.7097], ["O", 0.1565, 0.6237, 0.8401], ["O", 0.2214, 0.1235, 0.5023], ["O", 0.0345, 0.692, 0.6465], ["Nb", 0.231, 0.968, 0.7466], ["O", 0.78, 0.5471, 0.6989], ["O", 0.2658, 0.884, 0.6914], ["O", 0.041, 0.8012, 0.8773], ["O", 0.1911, 0.2373, 0.7348], ["O", 0.5376, 0.1664, 0.5187], ["O", 0.9501, 0.1085, 0.8019], ["O", 0.8083, 0.9283, 0.4155], ["O", 0.8473, 0.8557, 0.8421], ["O", 0.876, 0.582, 0.8196], ["O", 0.9001, 0.0351, 0.7004], ["O", 0.6521, 0.4845, 0.2744], ["O", 0.0979, 0.514, 0.7352], ["O", 0.3084, 0.2919, 0.8397], ["Nb", 0.6703, 0.1047, 0.3534], ["N", 0.8812, 0.2077, 0.3678], ["Nb", 0.0755, 0.8428, 0.3198], ["Nb", 0.9083, 0.0563, 0.345], ["O", 0.7192, 0.9068, 0.7646], ["O", 0.5816, 0.4453, 0.3768], ["Nb", 0.7469, 0.6701, 0.2831], ["O", 0.1566, 0.2139, 0.6417], ["O", 0.7354, 0.6979, 0.3495], ["N", 0.7249, 0.189, 0.5885], ["O", 0.9746, 0.87, 0.4611], ["Nb", 0.2777, 0.3915, 0.6834], ["Nb", 0.2426, 0.5679, 0.7866], ["H", 0.1069, 0.0196, 0.2445], ["H", 0.5277, 0.9349, 0.1962], ["H", 0.9634, 0.7104, 0.2323], ["H", 0.5552, 0.0473, 0.2433], ["H", 0.9057, 0.8269, 0.8591], ["H", 0.6128, 0.5076, 0.9188], ["H", 0.7577, 0.7782, 0.8401], ["H", 0.1044, 0.9854, 0.8323]]}, "definitions": "The barrier for holes is the channel's valence edge less the insulator's, and that for electrons is the insulator's conduction edge less the channel's. By our own rule, the glass's valence edge passes over one filled level for every 20 anions, which in oxides usually puts it 0.2 to 0.7 eV under the highest, and with nitrogen can put it further. Its conduction edge passes over up to as many empty levels that are spread over fewer than ten atoms.", "run_times": ["r²SCAN and HSE06 on the channel in our DFT code, 2 runs (3 to 12 atoms): 10 to 58 s each on 16 vCPUs (AMD EPYC).", "melt, quench and vibrations of the glass with PET-MAD, 6 runs (101 atoms): 862 to 1,415 s each on 4 vCPUs (AMD EPYC, Intel Xeon).", "r²SCAN relaxation of the glass in our DFT code, 6 runs (101 atoms): 266 to 658 s each on 16 vCPUs (AMD EPYC).", "levels of the glass in our DFT code, once with HSE06 and twice with dielectric-dependent PBE0, 6 runs (101 atoms): 251 to 495 s each on 16 vCPUs (AMD EPYC, Intel Xeon).", "melt and quench of the film with PET-MAD, 16 runs (133 atoms): 826 to 2,323 s each on 4 vCPUs (AMD EPYC, Intel Xeon).", "relaxation of the sheet on the film with PET-MAD and D3, 16 runs (169 atoms): 277 to 820 s each on 4 vCPUs (AMD EPYC, Intel Xeon).", "r²SCAN+rVV10 relaxation of the stack in our DFT code, 16 runs (169 atoms): 82 to 220 s each on 16 vCPUs (AMD EPYC)."]}